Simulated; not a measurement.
{"formula": "V2Pd6Pt", "space_group": "C2/m", "property": "orbital make-up of the electronic states", "method": {"name": "r²SCAN, with Löwdin's projections of the states", "program": "our DFT code", "known_error": "In our tests on 61 crystals, our DFT code and VASP agreed within 0.05 eV on a centre and 1 point on a share nine times in ten, but another choice of orbitals often changes a share by 10 to 60% of itself, and typically moves a centre by 0.1 eV, or by 0.3 for an early metal's d and 0.7 for a metal's p."}, "notes": ["Our DFT code projects the states on free atoms' orbitals, made orthogonal by Löwdin's method, and our own script averages over energy, so counts and shares are approximate.", "A shell's centre is the mean energy of the middle 80% of its filled states, over all its element's atoms, and its marks are the means around their 10% and 90% points. Its count includes its share of the bonds, so a formally empty shell has one too.", "Energies are from the Fermi level, and states are counted down to −12 eV, or −17 for V 3d. A shell may have gaps between its marks, so its centre is a mean and needn't be a level. Weight in a distant band can pull a mark far out, and the centre too.", "Densities of states are of both spins, and are converged to about 5%, except beside narrow peaks and in dips. Those at the Fermi level are averaged over about 0.1 eV, so beside a steep edge they take in its tail.", "The rest of the states lies in shells that aren't named, such as most elements' outer s, or in no orbital, as between the atoms. Most metals' empty p shells aren't projected on, so their neighbours' counts and shares take in part of that weight.", "These states are calculated without spin–orbit coupling, which would split Pt 5d.", "The remaining notes are on the crystal's structure and ground state.", "r²SCAN can give a metal moments that are too large, or that the real one lacks, and can choose the wrong order."], "structure": {"cell": {"a": 11.748, "b": 3.818, "c": 6.183, "beta": 108.33}, "sites": [["V", "4i", 0.4426, 0, 0.6725], ["Pd", "4i", 0.1051, 0, 0.6625], ["Pd", "4i", 0.2187, 0, 0.3375], ["Pd", "4i", 0.3345, 0, -0.0006], ["Pt", "2a", 0, 0, 0]], "relaxed_in": "r²SCAN", "starting_structure": "a calculated one from the Alexandria database"}, "values": {"filled_shells": {"V 3d": {"electrons_per_atom": 3.7, "centre_eV": -2.03, "lower_mark_eV": -4.9, "upper_mark_eV": -0.2}, "Pd 4d": {"electrons_per_atom": 9.3, "centre_eV": -3.09, "lower_mark_eV": -5.1, "upper_mark_eV": -1.0}, "Pt 5d": {"electrons_per_atom": 9.0, "centre_eV": -3.68, "lower_mark_eV": -5.5, "upper_mark_eV": -1.1}}, "states_at_the_fermi_level_per_eV_per_atom": 0.87, "mean_states_per_eV_per_atom_in_ranges_from_the_fermi_level": {"−1.5 to 0 eV": 1.12, "−0.3 to 0 eV": 0.94, "0 to 0.3 eV": 0.9, "0 to 1.5 eV": 0.81}, "shares_at_the_fermi_level_percent": {"V 3d": 41, "Pd 4d": 41, "Pt 5d": 7, "the rest": 11}, "states_at_the_fermi_level_per_eV_per_atom_of_its_element": {"V 3d": 1.63, "Pd 4d": 0.53, "Pt 5d": 0.57}}, "ground_state": {"method": "r²SCAN", "program": "our DFT code", "energy_above_hull_meV_per_atom": 26, "magnetic_order": "antiferromagnetic"}, "notes_on_the_results": {"notes": ["Within 1.5 eV of the Fermi level the density of states, per eV and atom and averaged over about 0.1 eV, is highest (1.58) at the lower end of that range. Within 1.5 eV of the Fermi level it is lowest (0.72) at +0.65 eV."]}, "run_times": {"this_property": ["Our DFT code, r²SCAN single point with density of states (18 atoms, 252 k-points, 1,320-point k-mesh for the density of states, spin-polarised): 4.2 min on 16 vCPUs (AMD EPYC)."]}}